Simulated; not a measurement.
{"material": "amorphous Zr₅₂Ta₃₈Al₁₀ oxide", "family": "amorphous high-κ oxides", "design": {"base": "Zr", "second": "Ta", "second_percent": 38, "third": "Al", "third_percent": 10, "fourth": null, "fourth_percent": 0, "nitrogen": 0}, "nominal_atomic_percent": {"Al": 3.18, "O": 68.15, "Ta": 12.1, "Zr": 16.56}, "method": "One cell of this glass, which learned potentials quenched from the melt and DFT then relaxed. One cell's values scatter about the glass's. Springs kept the hot anions from pairing. So fast a quench leaves more disorder than a real glass has, and the composition may really crystallise or unmix. VASP then calculated the cells in r²SCAN+rVV10 at one k-point, without spin. A cell counts as relaxed if no force is over 0.15 eV/Å. A learned potential proposes how the ions follow a strain or a field, and directions in which it slides are pinned. That can leave one cell's modulus a fifth too high. The moduli are Voigt's averages, an upper bound. Neighbours are counted within 1.32 times the cation's usual distance to its three nearest anions, and their means are over the cations. The mean bond length averages each kind of bond's median. The formation energy is from the elements' crystals and molecules, whose runs had their own cutoff and k-meshes, with no correction. The electrons' responses are plain r²SCAN's. The spectrum is of independent electrons on a finer mesh, with the empty bands raised by HSE06's shift. Tauc's line is fitted where α is 30,000 to 200,000 per cm, and no gap is given where it ends well below the cells' lowest transitions. The index is at 633 nm, from ε∞ in a finite field, with that spectrum's dispersion.", "check_against_measurements": {"summary": "Against measurements on dense films and bulk glasses of oxides and oxynitrides, this method's mean error, and its root-mean-square error in a change, were: density 1% low and 5% (45 cases); Young's modulus 18% low and 21% (29 cases); index 1% high and 3% (34 cases); dielectric constant κ 3% low and 37% (76 cases); Tauc gap 13% low and 23% (31 cases, and 1 with no value). Over amorphous materials of all sorts, they were 1% high and 2% for 50 bond lengths, and 1% high and 13% for 53 coordination numbers. No formation energy or thermal conductivity was compared.", "properties": {"density": {"bar": "met", "least_change_taken_as_resolved": "12%"}, "Young's modulus": {"bar": "missed, with an error in a change of 21% (23% among films), against a bar of 11% and 64% for predicting no change", "least_change_taken_as_resolved": "26%"}, "refractive index": {"bar": "missed, with an error in a change of 4.1% among films, against a bar of 3.5% and 19% for predicting no change", "least_change_taken_as_resolved": "7%"}, "dielectric constant κ": {"bar": "missed, with an error in a change of 37% (45% among films), against a bar of 15% and 90% for predicting no change", "least_change_taken_as_resolved": "57%"}, "Tauc gap": {"bar": "missed, with an error in a change of 23%, against a bar of 9% and 39% for predicting no change", "least_change_taken_as_resolved": "26%"}, "mean bond length": {"bar": "missed, with an error in a change of 2.7% among films, against a bar of 2% and 22% for predicting no change", "least_change_taken_as_resolved": "4%"}, "mean coordination number": {"bar": "missed, with an error in a change of 13% (15% among films), against a bar of 10% and 69% for predicting no change", "least_change_taken_as_resolved": "17%"}}}, "known_limit": "In the comparison with measurements, five of nine films with much La or Zr had a calculated κ of 1.6 to 1.8 times the measured one, though two of LaLuO₃ had a third too little. So a rise in κ that comes from adding either may not be real.", "atoms_in_the_cell": {"Al": 3, "O": 66, "Ta": 11, "Zr": 17}, "density_g_per_cm3": 6.249, "youngs_modulus_gpa": 106.831, "mean_coordination": 5.968, "mean_bond_length_angstrom": 2.054, "formation_energy_ev_per_atom": -3.364, "static_dielectric_constant": 20.442, "refractive_index": 2.114, "tauc_gap_ev": 4.82, "bulk_modulus_gpa": 92.943, "shear_modulus_gpa": 40.824, "electronic_dielectric_constant": 4.307, "hse06_gap_between_levels_at_gamma_ev": 4.707, "failures": [], "structure_from_the_learned_potential": {"cubic_cell_side_angstrom": 10.827, "positions_angstrom": {"Al": [[0.996, 2.658, 0.449], [1.499, 4.124, 3.222], [3.031, 3.233, 9.374]], "O": [[4.927, 6.168, 0.804], [7.4, 10.356, 7.24], [4.762, 3.243, 5.061], [4.82, 0.177, 7.309], [7.895, 10.092, 2.103], [9.0, 7.82, 0.315], [1.013, 9.918, 6.521], [8.912, 1.22, 0.823], [10.054, 3.532, 0.697], [8.824, 2.836, 5.74], [2.648, 1.985, 10.558], [2.32, 0.313, 8.274], [5.044, 0.783, 4.179], [5.32, 0.424, 10.081], [3.752, 1.749, 2.279], [0.919, 1.256, 1.542], [9.624, 7.99, 5.996], [1.833, 5.69, 3.99], [10.464, 7.288, 8.876], [3.572, 6.775, 5.599], [5.216, 8.318, 7.23], [0.436, 5.959, 6.786], [0.908, 8.003, 4.49], [5.463, 10.493, 1.767], [8.972, 1.549, 8.182], [1.84, 2.58, 3.98], [4.728, 4.374, 2.538], [0.044, 9.2, 1.303], [9.632, 9.409, 3.541], [7.274, 4.868, 1.612], [6.235, 5.855, 6.862], [7.165, 7.548, 2.302], [1.794, 4.136, 1.467], [7.569, 0.537, 4.64], [7.974, 7.788, 8.255], [3.138, 9.322, 4.766], [6.624, 5.534, 9.458], [3.003, 0.989, 5.725], [0.319, 2.111, 9.643], [7.078, 3.26, 3.767], [10.67, 4.17, 3.96], [2.42, 8.146, 7.824], [2.51, 7.263, 2.053], [3.763, 2.918, 7.829], [2.762, 9.681, 10.502], [1.78, 7.113, 10.532], [6.45, 2.124, 1.751], [2.69, 10.007, 2.147], [3.788, 6.14, 8.9], [9.792, 0.332, 5.984], [6.447, 5.709, 4.304], [1.887, 4.595, 9.58], [6.481, 2.34, 6.702], [6.326, 8.894, 4.615], [7.691, 9.984, 9.928], [0.645, 0.251, 4.052], [9.169, 4.616, 8.499], [5.603, 8.228, 9.73], [10.319, 10.012, 9.045], [4.652, 7.283, 3.384], [9.735, 6.741, 3.004], [0.634, 2.308, 6.749], [8.816, 5.475, 5.648], [9.467, 1.892, 3.231], [4.219, 3.953, 10.481], [7.434, 2.83, 10.392]], "Ta": [[5.478, 6.774, 8.581], [8.06, 1.122, 6.522], [10.522, 9.425, 5.275], [2.775, 7.521, 4.069], [8.939, 8.151, 2.167], [6.433, 10.381, 3.574], [4.476, 1.913, 6.482], [1.83, 8.692, 0.931], [5.22, 2.717, 3.232], [5.914, 6.131, 2.458], [9.142, 8.677, 9.461]], "Zr": [[2.948, 5.518, 0.405], [5.521, 7.201, 5.447], [10.676, 6.076, 4.761], [8.475, 3.025, 1.922], [0.443, 0.752, 8.005], [9.314, 2.99, 9.566], [10.763, 2.235, 4.949], [6.992, 0.432, 0.547], [6.131, 4.282, 0.002], [1.599, 6.549, 8.445], [2.655, 0.624, 3.714], [6.025, 9.859, 8.582], [9.233, 6.293, 7.495], [3.691, 0.438, 0.568], [7.231, 4.154, 5.567], [10.188, 0.297, 2.211], [3.009, 9.824, 6.94]]}}, "structure_relaxed_by_dft": {"cubic_cell_side_angstrom": 10.752, "positions_angstrom": {"Al": [[1.054, 2.69, 0.412], [1.415, 4.08, 3.118], [3.066, 3.202, 9.287]], "O": [[4.915, 6.159, 0.812], [7.424, 10.228, 7.215], [4.806, 3.257, 5.039], [4.833, 0.129, 7.214], [7.925, 10.161, 2.01], [8.915, 7.71, 0.27], [1.02, 9.838, 6.485], [8.881, 1.512, 0.863], [10.067, 3.707, 0.678], [8.781, 2.825, 5.742], [2.662, 1.958, 10.463], [2.363, 0.26, 8.256], [5.029, 0.8, 4.144], [5.29, 0.425, 9.969], [3.694, 1.767, 2.26], [0.89, 1.346, 1.565], [9.523, 7.898, 5.946], [1.708, 5.597, 3.965], [10.304, 7.177, 8.75], [3.546, 6.593, 5.559], [5.108, 8.232, 7.252], [0.351, 5.835, 6.695], [0.874, 7.932, 4.432], [5.487, 10.559, 1.733], [8.985, 1.498, 8.152], [1.759, 2.598, 3.975], [4.701, 4.404, 2.534], [10.746, 9.155, 1.285], [9.512, 9.353, 3.536], [7.314, 4.903, 1.642], [6.301, 5.841, 6.877], [7.058, 7.669, 2.291], [1.846, 4.112, 1.416], [7.515, 0.525, 4.643], [7.798, 7.728, 8.23], [3.14, 9.171, 4.755], [6.587, 5.408, 9.497], [2.969, 0.941, 5.666], [0.309, 2.074, 9.614], [7.058, 3.224, 3.737], [10.39, 4.111, 3.618], [2.341, 7.995, 7.724], [2.489, 7.185, 2.019], [3.771, 2.88, 7.745], [2.793, 9.554, 10.416], [1.683, 7.054, 10.437], [6.324, 2.343, 1.594], [2.658, 9.939, 2.118], [3.768, 6.114, 8.958], [9.751, 0.341, 5.929], [6.391, 5.689, 4.292], [1.874, 4.516, 9.481], [6.452, 2.288, 6.694], [6.274, 8.856, 4.632], [7.692, 9.981, 9.886], [0.644, 0.204, 4.007], [9.04, 4.512, 8.425], [5.604, 8.174, 9.756], [10.326, 9.892, 9.025], [4.622, 7.262, 3.382], [9.605, 6.7, 2.937], [0.688, 2.279, 6.733], [8.717, 5.405, 5.545], [9.36, 1.781, 3.333], [4.219, 3.926, 10.416], [7.21, 2.62, 10.017]], "Ta": [[5.5, 6.688, 8.644], [8.031, 1.108, 6.529], [10.451, 9.348, 5.246], [2.753, 7.39, 4.048], [8.871, 8.148, 2.106], [6.433, 10.309, 3.53], [4.461, 1.856, 6.398], [1.79, 8.611, 0.899], [5.186, 2.72, 3.165], [5.914, 6.145, 2.434], [9.062, 8.608, 9.378]], "Zr": [[2.974, 5.529, 0.36], [5.472, 7.168, 5.46], [10.521, 6.061, 4.712], [8.789, 3.324, 2.207], [0.479, 0.728, 7.997], [9.207, 2.933, 9.586], [10.685, 2.178, 4.966], [6.996, 0.638, 0.481], [6.126, 4.07, 0.117], [1.501, 6.415, 8.358], [2.625, 0.617, 3.666], [6.018, 9.763, 8.544], [9.01, 6.189, 7.428], [3.699, 0.41, 0.54], [7.113, 4.084, 5.545], [10.086, 0.328, 2.174], [3.018, 9.683, 6.915]]}}, "run_times": ["melt and quench on the learned potential PET-MAD-S 1.6 (with VASP's single points, to correct its pressure), 6 runs (97 to 104 atoms): 5,026 to 9,504 s each on 4 vCPUs (AMD EPYC).", "r²SCAN+rVV10 relaxation in VASP, 6 runs (97 to 104 atoms): 320 to 1,723 s each on 16 vCPUs (AMD EPYC, Intel Xeon).", "r²SCAN response to a field in VASP, 4 runs (97 to 104 atoms): 1,457 to 2,438 s each on 16 vCPUs (AMD EPYC).", "r²SCAN+rVV10 force constants in VASP, 4 runs (97 to 104 atoms): 453 to 1,020 s each on 16 vCPUs (AMD EPYC, Intel Xeon).", "r²SCAN+rVV10 elastic constants in VASP, 6 runs (97 to 104 atoms): 924 to 1,767 s each on 16 vCPUs (AMD EPYC, Intel Xeon).", "HSE06 levels in VASP, 4 runs (97 to 104 atoms): 206 to 435 s each on 16 vCPUs (AMD EPYC).", "r²SCAN optical spectrum in VASP, 4 runs (97 to 104 atoms): 909 to 1,387 s each on 16 vCPUs (AMD EPYC, Intel Xeon)."]}